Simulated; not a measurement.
{"formula": "Rb2TcIBr5", "space_group": "I4mm", "property": "refractive index and optical absorption", "method": {"name": "r²SCAN+rVV10 by independent particles, moved to HSE06's gap, without excitons, local fields, phonons or spin–orbit coupling", "program": "dft", "known_error": "We have no test on magnets, and in our tests on 54 other crystals with direct gaps over 1.2 eV, it missed the refractive index measured below the gap by 3% on average."}, "notes": ["In a magnet one shift for all transitions is crude, and those within an ion's own shell, which colour many such crystals, are missing. If p, d or f levels of I form a band edge, spin–orbit coupling mixes them, which can brighten a weak or forbidden transition, though not one that parity forbids, and can shrink the spread between polarisations.", "Spin–orbit coupling, which is left out, may change the gap and this spectrum.", "The onsets share the error of HSE06's gap. In our one test on a magnet of a 4d or 5d metal HSE06's gap was about 2 eV wider than the measured one, and in 44 magnetic insulators of 3d metals it missed by 0.7 eV on average.", "The remaining notes are on the crystal's structure and ground state.", "Without a U, the gap in r²SCAN+rVV10 of a compound with moments on an open d shell can be several times too narrow.", "With spin–orbit coupling a gap in r²SCAN+rVV10 is usually too narrow, so it needn't be nearer the real one than the gap without.", "r²SCAN+rVV10 can choose the wrong magnetic order, or give one to a crystal that really has none."], "values": {"refractive_index_at_long_wavelengths": 2.1, "electronic_permittivity": 4.43, "refractive_index_at_589_nm": 2.32, "refractive_index_at_589_nm_by_polarisation": {"across c": 2.27, "along c": 2.41}, "birefringence_at_long_wavelengths": 0.077, "birefringence_at_589_nm": 0.146, "abbe_number": null, "onset_of_direct_absorption_at_1_per_μm_eV": 2.51, "onset_above_band_gap_eV": 0.22, "onset_of_direct_absorption_at_10_per_μm_eV": 2.71, "direct_absorption_at_589_nm_per_μm": 0, "efficiency_of_an_ideal_solar_cell_0.5_μm_thick_by_direct_absorption_percent": 11.1}, "structure": {"cell": {"a": 7.469, "c": 10.618}, "sites": [["Rb", "4b", 0, 0.5, 0], ["Tc", "2a", 0, 0, 0.2485], ["I", "2a", 0, 0, 0.5042], ["Br", "2a", 0, 0, 0.0092], ["Br", "8c", 0.2385, 0.2385, 0.2506]], "relaxed_in": "r²SCAN+rVV10", "starting_structure": "a calculated one from the Alexandria database"}, "ground_state": {"method": "r²SCAN+rVV10", "program": "dft", "energy_above_hull_meV_per_atom": 8, "magnetic_order": "antiferromagnetic"}, "notes_on_the_results": {"notes": ["Every transition is moved up by 0.76 eV, which makes the least direct gap 2.29 eV, as in HSE06. That is also its band gap.", "The transition across r²SCAN+rVV10's least direct gap is forbidden or nearly so: its Kane energy 2|p|²/m is under 0.01 eV. The first transition at that point whose mean Kane energy is 1 eV or more lies 0.99 eV higher.", "Some polarisation reaches 1 per μm at 2.49 eV, and at 2.61 eV all of them do, a spread of 0.12 eV. By axis, it is first reached at 2.61 eV across c and 2.49 eV along c.", "Up to 9 eV, the mean ε₂, smoothed by 0.1 eV, has peaks of 3.4 at 2.8 eV, 3.7 at 4.0 eV, 3.5 at 5.7 eV and 2.6 at 6.5 eV.", "The mean index rises by 0.4030 from 656 to 486 nm, for an Abbe number of 3.3, which doesn't count, since the crystal absorbs at or near those wavelengths.", "Sunlight (AM1.5G) offers 9.2 mA/cm² above the band gap of 2.29 eV, of which a film 500 nm thick on a mirror, with no reflection at its front, absorbs 6.1. With only the radiative loss of a perfect absorber with that gap, a film's efficiency would be 11.1%."]}, "run_times": {"this_property": ["HSE06 single point with band energies (18 atoms, 18 k-points, bands at 5 k-points, spin-polarised): 43 s on 16 vCPUs (AMD EPYC).", "r²SCAN+rVV10 single point with independent-particle optics (18 atoms, 64 k-points, 197 bands, k·p interpolation between the k-points, spin-polarised): 61 s on 16 vCPUs (AMD EPYC).", "r²SCAN+rVV10 single point with independent-particle optics (18 atoms, 64 k-points, 1 k-point for the optics, 46 empty bands, spin-polarised): 27 s on 16 vCPUs (AMD EPYC).", "Together these used 35 vCPU-minutes."]}}